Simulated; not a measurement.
{"formula": "NaTmS2", "space_group": "R-3m", "property": "band gap under pressure", "method": {"name": "r²SCAN, from cells of slightly less and more volume with the shape and atoms relaxed, at 0 K", "program": "our DFT code", "known_error": "In our tests of r²SCAN on nine mostly stiff crystals without moments, the gap's dE/d ln V was on average 1.0 eV from the measured one and its dE/dP 7 meV per GPa, though a soft crystal's error per GPa can be many times that; none of those tests used our PAW files with 4f in the core."}, "notes": ["With 4f held in the core, the band edges are those of the other electrons, and the real crystal may have a 4f level between them.", "The remaining notes are on the crystal's structure and ground state.", "Tm is calculated as trivalent, with its 4f electrons held in the core, so their moment and levels are left out. Its PAW file is pslibrary's, regenerated with an added f projector that was set by agreement with VASP.", "Tm's empty 4f level may really lie below the conduction band, and narrow the gap.", "The gap in r²SCAN is usually too narrow, unless a real 4f level lies inside it."], "caution": "The crystal's structure or ground state is in some doubt; see the notes after the results.", "values": {"gap_slope_with_pressure_meV_per_GPa": -45.9, "gap_slope_with_log_volume_eV": 2.33, "least_direct_gap_slope_with_log_volume_eV": 1.6, "hydrostatic_bulk_modulus_GPa": 50.8}, "structure": {"cell": {"a": 3.912, "c": 19.817}, "sites": [["Na", "3a", 0, 0, 0], ["Tm", "3b", 0, 0, 0.5], ["S", "6c", 0, 0, 0.2418]], "relaxed_in": "r²SCAN", "starting_structure": "a measured one from the Crystallography Open Database"}, "ground_state": {"method": "r²SCAN", "program": "our DFT code", "energy_above_hull_meV_per_atom": 0, "band_gap_eV": 2.74, "magnetic_order_without_4f_moments": "none"}, "notes_on_the_results": {"notes": ["With 2% less and more volume (steps of 0.02 in ln V), and the shape and atoms relaxed, the pressure changes by +1.06 and −0.97 GPa, which is a bulk modulus of 50.8 GPa. Each 1% of volume changes a by 0.25% and c by 0.49%.", "The r²SCAN gap changes by −48 meV when squeezed and by +45 meV when stretched, so dE/d ln V is 2.33 eV and dE/dP is −45.9 meV per GPa.", "The least direct gap changes by −33 meV when squeezed and by +31 meV when stretched, so its dE/d ln V is 1.60 eV and its dE/dP is −31.5 meV per GPa.", "The remaining notes are on the crystal's structure and ground state.", "Learned potentials relaxed some other structures of this formula and put them higher, and DFT didn't calculate them, so one may still be lower."]}, "run_times": {"this_property": ["Our DFT code, r²SCAN relaxation in a fixed cell, 5 runs (4 atoms, 500 k-points): from 9 s (1 step) to 14 s (3 steps) on 4 vCPUs (AMD EPYC), summing to 57 s.", "Our DFT code, r²SCAN single point with band energies, 3 runs (4 atoms, 108 k-points): from 4 s (bands at 46 k-points) to 6 s (bands at 35 k-points) on 4 vCPUs (AMD EPYC), summing to 15 s.", "Together these used 4.8 vCPU-minutes."]}}